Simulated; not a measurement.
{"formula": "Ti4C3N", "space_group": "Pm-3m", "property": "dilute substitutional solute", "of": {"solute": "Si"}, "method": {"name": "r²SCAN supercell, relaxed in a fixed cell and corrected for its strain", "program": "dft", "known_error": "In pure non-magnetic metals, plain r²SCAN missed 22 measured heats of solution by 0.13 eV on average and up to 0.5, 32 changes of volume by 0.6 Å³ and up to 3.8, with transition metals' the worst, and 18 bindings with a vacancy by 0.07 eV and up to 0.2, and all three heats at saturation were 0.3 to 0.7 eV too high; no compound was checked."}, "notes": ["One atom of Si took the place of one of Ti or N or C in a supercell of 72 atoms that repeats every 9.6 Å, and the atoms were relaxed in the fixed cell. Each of four unlike sites was calculated.", "No site between the atoms was calculated. Each relaxation kept its starting symmetry, so a lower form with less would have been missed. Zero-point motion and the entropy of vibrations are left out.", "An element's sites are numbered in the order in which the structure lists them."], "structure": {"cell": {"a": 4.301}, "sites": [["Ti", "1a", 0, 0, 0], ["Ti", "3c", 0, 0.5, 0.5], ["C", "3d", 0.5, 0, 0], ["N", "1b", 0.5, 0.5, 0.5]], "relaxed_in": "r²SCAN", "starting_structure": "an ordered model of a disordered alloy, made by putting other elements into a structure from the Materials Project or the Crystallography Open Database and relaxing it with the learned potential PET-OMat"}, "values": {"replaces": "Ti", "site": ["Ti", "3c", 0, 0.5, 0.5], "heat_of_solution_from_its_element_eV": 2.28, "chemical_potential_of_the_replaced_atom_for_that_heat_from_its_element_eV": -2.0, "heat_of_solution_at_saturation_eV": 2.88, "change_of_volume_Å3_per_solute_atom": -3.1, "strongest_binding_with_a_neighbouring_vacancy_that_is_not_rare_at_that_chemical_potential_eV": 0.37, "that_vacancy_is_of": "C"}, "ground_state": {"method": "r²SCAN", "program": "dft", "energy_above_hull_meV_per_atom": 0, "magnetic_order": "none"}, "notes_on_the_results": {"notes": ["Its heat of solution on Ti2 is 2.28 eV, counted from Si (space group Fd-3m). That is for the growth of the host that favours the solute most, with a chemical potential, counted from the element at 0 K, of −2.00 eV for Ti, in equilibrium with elemental C and solid Ti₃C₂N from Alexandria. It would be 2.35 eV on Ti1, 2.91 eV on N and 2.98 eV on C, in the growth that favours each. So those differences aren't site preferences. In a growth in which the host is poorest in Ti, the Si prefers the site of Ti2 to that of C by 1.72 eV. In a growth in which the host is poorest in N, the Si prefers the site of N to that of C by 0.07 eV. In a growth in which the host is poorest in C, the Si prefers the site of N to that of C by 0.07 eV. At saturation the heat on Ti2 is 2.88 eV, with chemical potentials, counted from the elements at 0 K, of −0.10 eV for Si and −1.50 eV for Ti, in equilibrium with solid Ti₃C₂N from Alexandria and solid SiC from the Materials Project. That heat depends on how stable solid Ti₃C₂N really is, for which only a predicted structure was used. The higher that is, the less dissolves.", "Relaxing moves the nearest atoms: 4 C by 0.09 Å inwards on average; 2 N by 0.08 Å inwards on average. By the cell's stress and the host's bulk modulus, each atom of Si would shrink the crystal by 3.1 Å³, or 32% of a mean atom's volume. No moment was put on the solute.", "Its binding energy with a vacancy of C at 2.15 Å is 0.37 eV, so they attract. There the Si, which is on Ti2, moves 0.20 Å away from the empty site. With other neighbours it is 0.37 eV for N at 2.15 Å, 0.26 eV for Ti2 at 3.04 Å and 0.14 eV for Ti1 at 3.04 Å. Each is counted from the solute and the vacancy in cells of their own, with every cell corrected for its strain. A lone vacancy takes 0.77 eV on C, 0.97 eV on N, 4.93 eV on Ti2 and 6.27 eV on Ti1, in the growth for which the heat of solution is given. A kind that takes over 0.3 eV more than the cheapest is rare, and its binding doesn't count."]}, "run_times": {"this_property": ["Choice of a supercell: 3 s on 16 vCPUs (AMD EPYC).", "r²SCAN single point, 27 runs: from 13 s (8 atoms, 1,944 k-points) to 6.0 min (71 atoms, 6×6×6 k-mesh) on 16 vCPUs (AMD EPYC), summing to 52 min.", "r²SCAN relaxation in a fixed cell, 24 runs (3×3×3 k-mesh): from 15 s (72 atoms, 4 steps) to 2.3 min (71 atoms, 9 steps) on 16 vCPUs (AMD EPYC), summing to 22 min.", "Together these used 20 vCPU-hours.", "Its runs, timed or not, include those on the perfect crystal, but not any shared ones behind its elements' energies and its competing phases."]}}